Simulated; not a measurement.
{"formula": "Mg6AgIn2", "space_group": "C2/m", "property": "electric field gradients and quadrupole couplings", "method": {"name": "r²SCAN", "program": "dft", "known_error": "In our tests on 74 crystals, 83 quadrupole couplings of various elements lay typically 10% from the measured ones, and within 25% four times in five, though small ones can be far off."}, "notes": ["Spin–orbit coupling is left out, which can move the gradients at and beside In. In our tests it moved some heavy elements' by next to nothing, and Bi's in Bi₂Se₃ by over half."], "caution": "Some of these results are doubtful; see the notes after them.", "structure": {"cell": {"a": 9.721, "b": 4.471, "c": 9.276, "beta": 106.83}, "sites": [["Mg", "4i", 0.0036, 0, 0.6778], ["Mg", "4i", 0.3326, 0, 0.1023], ["Mg", "4i", 0.3349, 0, 0.4466], ["Ag", "2a", 0, 0, 0], ["In", "4i", 0.3347, 0, 0.7768]], "relaxed_in": "r²SCAN", "starting_structure": "a calculated one from the Alexandria database"}, "values": {"sites": null}, "ground_state": {"method": "r²SCAN", "program": "dft", "energy_above_hull_meV_per_atom": 51, "magnetic_order": "none"}, "notes_on_the_results": {"notes": ["The gradients are for atoms at rest. Vzz is the tensor's principal value of largest size, in 10²¹ V/m², and η its asymmetry. C_Q is the size of eQVzz/h, for ¹¹⁵In, which has spin 9/2 and Q = +772 mb (Stone, IAEA, INDC(NDS)-0833, 2021). A site's number counts its element's sites in the structure's order. None is given as a value, since a gradient at In didn't settle.", "The gradient at In didn't settle, since its Vzz of about +0.77 changes by 0.26 on a coarser mesh of k-points.", "Vzz at other sites: Mg1 +0.23, Mg2 +0.23, Mg3 −0.14, Ag +0.77. Vzz at Ag is unsure, since it changes much with the k-points.", "At another element's site that isn't called unsure, a coarser mesh of k-points may change the gradient by up to a quarter, or by 0.04 × 10²¹ V/m² where it is small.", "The remaining notes are on the crystal's structure and ground state.", "The crystal lies 51 meV per atom above another structure of this formula, one from Alexandria in space group P-62m."]}, "run_times": {"this_property": ["r²SCAN single point with electric field gradients, 2 runs (9 atoms): 19 s (980 k-points) and 40 s (2,160 k-points) on 16 vCPUs (Intel Xeon)."]}}